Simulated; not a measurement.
{"material": "amorphous SiO₂/largely crystalline HfO₂ with an oxide layer of 75% Ti and 25% Be", "family": "dipole layers between amorphous silica and largely crystalline hafnia", "design": {"dopant": "Ti", "codopant": "Be", "share": 25}, "added_cations_1e14_per_cm2": {"Be": 1.81, "Ti": 5.44}, "method": "Learned potentials made this structure. NEP89 quenched the two films, and PET-MAD relaxed them, and then, with every mass set to 25 u, melted the middle of the stack at 5000 K, held it at 3200 K for 4.5 ps, cooled it to 1400 K in 9 ps and then to 100 K, and relaxed it. r²SCAN at 500 eV (PAW, Γ point, dipole correction) then relaxed it for up to 12 steps, towards 0.12 eV/Å. Atoms tagged 0 stayed where the potentials put them, and those tagged 2 moved as one body. The undoped stacks' and crystalline oxides' values were calculated beforehand in the DFT code, with the same PAW files. A threshold shift is the vacuum step of a blank, which is the same stack with a layer of HfO₂, less this stack's.", "check_against_measurements": "This method missed its check: for six elements, differences between mean shifts were 0.32 V off, where 0.25 was allowed and predicting no change gives 0.44. That supports a large change's direction, and not its size. The other quantities are unchecked. No measured shift was compared for Be. Measured with Ti alone, in other stacks: about +0.25 V for 1 nm of its oxide (Maeng et al., Applied Physics Letters 96, 082905, 2010).", "limits": "There is no silicon channel, gate metal or fixed charge, and the layer was put at the interface by hand. The potentials have no explicit long-range electrostatics. PET-MAD's energies favour large dipoles more than r²SCAN's do, so it probably exaggerates differences between layers. The slab's free faces can set its gap. The melt's height is fixed by an assumed volume for each oxide, which the added thickness mostly repeats.", "note": "This is one small glass. Its step scatters from glass to glass by 0.6 to 1.2 V, depending on the layer, so only the mean of many is a prediction. A state's shares are as the DFT code divides it among the atoms, and another division would give other shares.", "zero_of_the_shifts": "The blank only adds HfO₂ to HfO₂, which should shift nothing, yet its vacuum step lies 0.26 ± 0.05 V from that of the stack with no layer, for an unknown cause. So the zero of these shifts is unsure by about that much, and those from the blank were mostly more negative than the measured ones. This layer's mean shift is negative from the blank and positive from the stack with no layer, so the calculation doesn't show which way it moves a threshold.", "threshold_shift_of_all_cells_V": {"mean": -0.066, "standard_error": 0.066, "cells": 126, "mean_from_the_stack_with_no_layer": 0.199}, "r2SCAN": {"vacuum_step_hafnia_less_silica_eV": -1.376, "slab_gap_eV": 3.294, "highest_filled_state_shares": {"O": 0.95, "Si": 0.0, "Hf": 0.04, "Ti": 0.01, "Be": 0.0}, "lowest_empty_state_shares": {"O": 0.18, "Si": 0.01, "Hf": 0.02, "Ti": 0.79, "Be": 0.0}, "threshold_shift_V": -0.479, "largest_force_left_eV_per_angstrom": 0.111, "dopants": {"Be": {"effective_coordination_number": 3.93, "oxygen_bond_angstrom": 1.643, "share_of_its_oxygens_on_Si": 0.25, "share_of_its_oxygens_on_Hf": 0.38}, "Ti": {"effective_coordination_number": 4.44, "oxygen_bond_angstrom": 1.874, "share_of_its_oxygens_on_Si": 0.21, "share_of_its_oxygens_on_Hf": 0.71}}, "Si_O_Si_bridges": 42, "oxygens_on_one_Si": 12, "O_O_bonds": 0}, "structure_from_the_learned_potentials": {"cell_angstrom": [10.5, 10.5, 28.0], "elements": "O O O O O O O O O O Si O O Si O Si O Si Si Si O O Si O Si Si O O O O O O O O O Si Si Si Si O O O O Si Si Si Si O O O O O O Si O Si Si Si O Si Si O O O Si O O O O O O O Hf O O Hf O O O Hf Hf O Hf O Hf Hf Hf Hf O Hf O O Hf O O O Hf Hf Hf O O O O O O O O O O O O Hf Hf O Hf Hf O O O Hf O O Hf O O O O O Hf O O O O O O Hf O O Hf O O O O Hf O O Ti O O Ti Ti Be O O O O Ti Ti O O O O Be Ti O O", "tags": "0000001010011001100101110011100000010111111100110101001010111010101111111112112222111122112121221122222111122212112212111111212121221221221122221111111111111111111111", "positions_angstrom": [[5.554, 1.892, 5.978], [6.562, 4.452, 5.47], [10.26, 9.547, 7.416], [0.335, 1.472, 8.534], [4.855, 10.169, 7.343], [3.696, 0.195, 5.002], [9.493, 2.676, 14.261], [0.95, 10.071, 5.089], [8.77, 8.846, 11.259], [6.982, 8.707, 7.444], [5.445, 3.518, 6.272], [4.833, 5.291, 15.477], [4.726, 1.219, 11.03], [2.313, 3.588, 5.906], [0.058, 5.784, 7.681], [3.723, 7.212, 9.689], [0.216, 7.046, 11.653], [0.138, 5.9, 6.067], [1.889, 1.726, 8.138], [4.412, 6.798, 15.911], [4.656, 7.613, 8.248], [2.108, 6.863, 9.502], [9.22, 7.604, 12.139], [8.567, 3.935, 8.818], [2.177, 0.62, 5.462], [10.296, 10.442, 8.744], [8.431, 4.048, 12.021], [1.954, 1.509, 11.448], [9.959, 2.959, 17.057], [8.821, 9.131, 5.385], [3.919, 3.954, 5.814], [5.776, 3.847, 7.862], [0.394, 7.495, 5.717], [2.238, 0.575, 7.07], [6.264, 9.827, 5.202], [5.686, 10.419, 11.148], [7.304, 8.705, 5.83], [3.339, 1.971, 10.741], [1.248, 6.132, 10.711], [8.303, 5.101, 14.428], [8.815, 0.08, 9.37], [6.661, 4.997, 10.228], [3.666, 8.211, 10.958], [3.834, 4.988, 11.592], [7.601, 5.665, 5.912], [6.919, 4.729, 8.666], [8.656, 10.428, 10.982], [5.125, 9.681, 12.467], [7.612, 5.646, 7.535], [4.36, 5.838, 10.296], [9.173, 5.46, 5.466], [9.937, 0.622, 11.738], [2.057, 3.175, 7.453], [10.387, 9.056, 5.873], [0.84, 9.936, 9.915], [5.102, 0.3, 5.858], [8.02, 5.335, 11.091], [5.566, 8.991, 8.208], [2.342, 5.726, 11.901], [0.991, 0.2, 11.382], [9.246, 4.065, 13.477], [7.103, 7.134, 5.375], [7.947, 6.57, 12.125], [1.957, 2.213, 5.04], [9.784, 5.057, 8.954], [1.336, 4.87, 5.556], [5.767, 9.553, 9.737], [8.945, 6.079, 9.941], [3.538, 3.52, 11.041], [0.551, 4.829, 10.004], [3.066, 1.658, 9.195], [7.209, 0.452, 11.435], [3.394, 8.777, 12.868], [8.442, 8.017, 16.385], [10.392, 0.439, 17.52], [1.33, 7.154, 21.466], [1.5, 7.174, 19.282], [8.417, 1.11, 19.332], [8.33, 5.788, 22.942], [10.08, 4.489, 22.57], [4.832, 1.905, 21.469], [4.832, 5.785, 22.938], [10.226, 3.723, 18.818], [9.321, 7.996, 13.71], [1.513, 9.482, 15.475], [6.722, 4.404, 18.498], [6.578, 9.738, 22.568], [6.583, 4.492, 22.569], [0.112, 4.845, 13.219], [6.547, 8.055, 18.474], [6.579, 8.265, 21.176], [3.041, 9.98, 17.262], [1.329, 1.903, 21.47], [6.127, 9.901, 17.651], [1.329, 8.594, 22.991], [8.328, 0.536, 22.945], [3.281, 3.425, 18.973], [9.76, 10.048, 19.188], [10.078, 9.739, 22.569], [3.081, 3.014, 21.184], [10.08, 3.015, 21.182], [8.327, 8.594, 22.988], [4.834, 3.345, 22.995], [1.715, 4.57, 18.419], [1.402, 9.951, 19.235], [4.736, 7.908, 19.328], [4.782, 4.617, 18.807], [4.827, 0.536, 22.94], [10.08, 8.265, 21.179], [3.08, 8.266, 21.178], [5.246, 1.065, 15.852], [8.33, 7.153, 21.463], [2.822, 8.546, 18.738], [8.299, 8.734, 19.241], [4.829, 7.153, 21.464], [3.081, 4.489, 22.571], [1.289, 2.171, 19.309], [1.331, 5.784, 22.939], [2.484, 5.371, 14.723], [6.483, 1.011, 18.757], [3.105, 2.235, 17.38], [8.352, 3.807, 19.428], [8.711, 6.054, 16.451], [6.893, 9.476, 14.565], [8.331, 3.346, 22.995], [5.634, 7.654, 16.625], [10.077, 5.736, 20.983], [4.329, 7.814, 14.615], [8.33, 1.902, 21.47], [4.789, 1.879, 19.43], [1.329, 3.343, 22.998], [3.072, 0.487, 20.984], [7.111, 4.786, 16.494], [3.08, 5.738, 20.984], [10.076, 0.487, 20.985], [1.262, 6.299, 17.402], [4.83, 8.593, 22.992], [6.577, 0.487, 20.984], [5.269, 9.563, 15.614], [1.082, 8.314, 17.022], [1.327, 0.534, 22.943], [6.582, 5.737, 20.981], [6.583, 3.016, 21.181], [3.078, 9.74, 22.569], [3.245, 6.891, 17.046], [3.572, 2.99, 14.59], [6.482, 4.553, 14.744], [7.432, 6.305, 18.304], [1.768, 7.954, 14.161], [9.727, 1.592, 15.79], [8.607, 9.139, 14.968], [6.673, 1.879, 15.99], [10.147, 10.197, 14.991], [4.646, 4.942, 12.988], [1.547, 1.089, 15.865], [3.409, 10.186, 14.65], [1.707, 0.855, 17.88], [1.128, 6.152, 14.031], [9.908, 5.597, 17.982], [0.127, 6.153, 15.639], [6.61, 2.54, 17.536], [8.07, 1.002, 15.995], [3.77, 4.548, 14.351], [3.442, 1.606, 15.564], [1.712, 9.721, 12.411], [6.562, 2.896, 14.734]]}, "structure_after_r2SCAN": {"cell_angstrom": [10.5, 10.5, 28.0], "elements": "O O O O O O O O O O Si O O Si O Si O Si Si Si O O Si O Si Si O O O O O O O O O Si Si Si Si O O O O Si Si Si Si O O O O O O Si O Si Si Si O Si Si O O O Si O O O O O O O Hf O O Hf O O O Hf Hf O Hf O Hf Hf Hf Hf O Hf O O Hf O O O Hf Hf Hf O O O O O O O O O O O O Hf Hf O Hf Hf O O O Hf O O Hf O O O O O Hf O O O O O O Hf O O Hf O O O O Hf O O Ti O O Ti Ti Be O O O O Ti Ti O O O O Be Ti O O", "tags": "0000001010011001100101110011100000010111111100110101001010111010101111111112112222111122112121221122222111122212112212111111212121221221221122221111111111111111111111", "positions_angstrom": [[5.554, 1.892, 5.978], [6.562, 4.452, 5.47], [10.26, 9.547, 7.416], [0.335, 1.472, 8.534], [4.855, 10.169, 7.343], [3.696, 0.195, 5.002], [9.738, 2.523, 14.004], [0.95, 10.071, 5.089], [8.682, 8.802, 11.218], [6.982, 8.707, 7.444], [5.445, 3.518, 6.272], [5.104, 5.131, 15.232], [4.622, 1.05, 11.144], [2.313, 3.588, 5.906], [0.058, 5.784, 7.681], [3.686, 7.166, 9.561], [0.194, 7.025, 11.547], [0.138, 5.9, 6.067], [1.889, 1.726, 8.138], [4.783, 6.652, 15.692], [4.656, 7.613, 8.248], [2.062, 6.861, 9.399], [9.225, 7.593, 12.103], [8.543, 3.917, 8.8], [2.177, 0.62, 5.462], [10.296, 10.442, 8.744], [8.563, 4.003, 11.889], [1.885, 1.508, 11.423], [10.337, 2.689, 16.762], [8.821, 9.131, 5.385], [3.919, 3.954, 5.814], [5.776, 3.847, 7.862], [0.394, 7.495, 5.717], [2.238, 0.575, 7.07], [6.264, 9.827, 5.202], [5.747, 10.369, 11.128], [7.304, 8.705, 5.83], [3.309, 1.889, 10.748], [1.211, 6.127, 10.6], [8.627, 4.979, 14.283], [8.824, 0.082, 9.372], [6.665, 4.989, 10.233], [3.697, 8.19, 10.786], [3.817, 4.947, 11.425], [7.601, 5.665, 5.912], [6.919, 4.729, 8.666], [8.65, 10.398, 10.976], [5.363, 9.43, 12.366], [7.612, 5.646, 7.535], [4.294, 5.749, 10.092], [9.173, 5.46, 5.466], [9.951, 0.498, 11.771], [2.057, 3.175, 7.453], [10.387, 9.056, 5.873], [0.843, 9.909, 9.903], [5.102, 0.3, 5.858], [8.054, 5.317, 11.048], [5.566, 8.991, 8.208], [2.342, 5.712, 11.757], [1.009, 0.132, 11.387], [9.48, 3.937, 13.274], [7.103, 7.134, 5.375], [7.988, 6.508, 12.127], [1.957, 2.213, 5.04], [9.758, 5.036, 8.916], [1.336, 4.87, 5.556], [5.823, 9.579, 9.695], [8.926, 6.085, 9.877], [3.564, 3.44, 10.992], [0.527, 4.793, 9.952], [3.069, 1.598, 9.193], [7.226, 0.519, 11.39], [3.561, 8.66, 12.698], [8.723, 8.008, 16.318], [10.829, 0.146, 17.088], [1.754, 6.73, 21.056], [1.914, 6.847, 18.886], [8.884, 0.869, 18.942], [8.754, 5.364, 22.531], [10.504, 4.065, 22.16], [5.256, 1.481, 21.058], [5.256, 5.361, 22.528], [10.652, 3.507, 18.5], [9.423, 7.987, 13.646], [1.736, 9.33, 15.164], [7.136, 4.241, 18.322], [7.002, 9.314, 22.158], [7.007, 4.068, 22.158], [0.378, 4.645, 12.985], [6.964, 7.895, 18.163], [7.002, 7.841, 20.766], [3.442, 9.721, 16.89], [1.753, 1.479, 21.06], [6.426, 9.725, 17.339], [1.753, 8.17, 22.581], [8.752, 0.112, 22.535], [3.675, 3.175, 18.638], [10.192, 9.76, 18.75], [10.502, 9.315, 22.158], [3.505, 2.59, 20.774], [10.504, 2.591, 20.772], [8.751, 8.171, 22.578], [5.257, 2.921, 22.585], [2.133, 4.296, 17.994], [1.799, 9.683, 18.839], [5.161, 7.626, 18.98], [5.174, 4.354, 18.504], [5.25, 0.112, 22.53], [10.504, 7.841, 20.768], [3.504, 7.842, 20.768], [5.563, 0.931, 15.493], [8.753, 6.729, 21.053], [3.22, 8.232, 18.412], [8.669, 8.586, 18.965], [5.253, 6.729, 21.054], [3.505, 4.065, 22.16], [1.711, 1.893, 18.935], [1.755, 5.36, 22.529], [2.614, 5.22, 14.869], [6.938, 0.821, 18.367], [3.512, 1.995, 17.03], [8.792, 3.554, 19.106], [9.016, 6.021, 16.242], [7.091, 9.32, 14.389], [8.755, 2.922, 22.585], [6.075, 7.424, 16.314], [10.501, 5.312, 20.573], [4.54, 7.683, 14.448], [8.754, 1.478, 21.06], [5.202, 1.576, 19.036], [1.753, 2.919, 22.588], [3.496, 0.063, 20.574], [7.405, 4.732, 16.33], [3.504, 5.314, 20.574], [10.5, 0.063, 20.575], [1.697, 5.996, 16.882], [5.254, 8.169, 22.582], [7.001, 0.063, 20.574], [5.451, 9.426, 15.413], [1.438, 8.041, 16.651], [1.751, 0.11, 22.532], [7.006, 5.313, 20.571], [7.007, 2.592, 20.771], [3.502, 9.316, 22.159], [3.67, 6.735, 16.866], [3.818, 2.92, 14.265], [6.822, 4.44, 14.624], [7.902, 6.142, 18.171], [2.017, 7.74, 13.887], [10.098, 1.41, 15.465], [8.774, 9.203, 14.906], [7.009, 1.702, 15.676], [10.445, 10.118, 14.644], [4.594, 5.046, 12.81], [1.893, 0.963, 15.529], [3.641, 10.069, 14.352], [2.14, 0.612, 17.508], [1.385, 5.961, 13.796], [10.329, 5.348, 17.58], [0.312, 6.122, 15.266], [7.027, 2.384, 17.211], [8.401, 0.711, 15.7], [3.958, 4.496, 14.201], [3.756, 1.487, 15.187], [1.847, 9.683, 12.366], [6.925, 2.781, 14.493]]}, "run_times": ["melt and quench of 2 cells with the learned potential PET-MAD, 64 runs (166 atoms): 2,324 to 5,666 s each on 4 vCPUs (AMD EPYC, Intel Xeon).", "r²SCAN relaxation, 128 runs (166 atoms): 115 to 806 s each on 16 vCPUs (AMD EPYC, Intel Xeon).", "HSE06 single point, 4 runs (166 atoms): 637 to 804 s each on 16 vCPUs (AMD EPYC, Intel Xeon)."]}